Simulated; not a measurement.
{"formula": "Na2S2O3", "space_group": "P2_1/c", "property": "spin–orbit splittings at the band edges", "method": {"name": "r²SCAN with spin–orbit coupling", "program": "dft", "known_error": "In our tests on 11 semiconductors with no atom heavier than tellurium, r²SCAN's split-off energies were typically 5% under the measured ones (in Carrier and Wei, arXiv:cond-mat/0403409), while its gaps are usually too narrow, and its spin splittings have had only one test against measurement (Sakano et al., arXiv:1205.3005)."}, "notes": ["The bands, and so the gap, were made self-consistent with spin–orbit coupling, with no atom moved.", "The crystal has an inversion, which with time reversal keeps every level twofold, so no band's spins are split.", "Coordinates of k are in the reciprocal axes of the conventional cell.", "The remaining notes are on the crystal's structure and ground state.", "The gap in r²SCAN is typically 20 to 30% too narrow, by our tests."], "values": {"r²SCAN_gap_without_the_coupling_eV": 4.84, "r²SCAN_gap_with_the_coupling_eV": 4.83, "valence_top_at": "zone-boundary point k = (0.5, 0.5, −0.5)", "conduction_bottom_at": "Γ", "valence_spin_splitting_meV": 0, "valence_spin_splitting_coefficient_α_eV_Å": 0, "conduction_spin_splitting_meV": 0, "conduction_spin_splitting_coefficient_α_eV_Å": 0}, "structure": {"cell": {"a": 8.48, "b": 8.077, "c": 6.4, "beta": 96.81}, "sites": [["Na", "4e", 0.0464, 0.1967, 0.1236], ["Na", "4e", 0.4177, 0.6261, 0.7046], ["S", "4e", 0.2331, 0.5479, 0.2044], ["S", "4e", 0.2883, 0.1047, 0.4753], ["O", "4e", 0.1182, 0.0372, 0.824], ["O", "4e", 0.1634, 0.7041, 0.1163], ["O", "4e", 0.3834, 0.5857, 0.3394]], "relaxed_in": "r²SCAN", "starting_structure": "a measured one from the Crystallography Open Database"}, "ground_state": {"method": "r²SCAN", "program": "dft", "energy_above_hull_meV_per_atom": 44, "magnetic_order": "none"}, "notes_on_the_results": {"notes": ["Without the coupling, the conduction edge at Γ has three levels within 139 meV. With it, the second pair of levels there lies 53 meV higher than the first, and the third 139 meV higher. The closest fit to one threefold level has a split-off energy of under 1 meV. That doesn't count as a value, since unrelated levels can fit so small an energy by chance.", "Without the coupling, the valence edge isn't a threefold level that lies clear of the other bands, so it gets no split-off energy."]}, "run_times": {"this_property": ["r²SCAN+SOC single point with band energies (28 atoms, 24 k-points, with a search for the band edges over many further k-points): 29 s on 16 vCPUs (AMD EPYC)."]}}